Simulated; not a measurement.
{"formula": "Al2W3O12", "space_group": "Pbcn", "property": "the elastic constants, and the bulk, shear and Young's moduli", "method": {"name": "small strains, starting from the crystal as relaxed in LDA", "program": "our DFT code", "run_in": "LDA", "as_run": ["Our DFT code strained the relaxed crystal, in LDA."], "by_quantity": ["bulk modulus: LDA, Hill's mean"], "in_general": "The cell is strained slightly along each independent direction, its atoms are relaxed, and the elastic constants are read from the stresses, in the ground state's own method and magnetic order. The moduli are Hill's means for a dense polycrystal at 0 K. They say how a perfect crystal gives at first, and nothing of when it yields or breaks. Our DFT code, VASP or ABINIT gives the forces and stresses, and our own scripts fit the constants to them. Outside our DFT code they also relax the atoms, and they correct VASP's stress for its cutoff."}, "notes": ["Our DFT code strained the relaxed crystal, in LDA."], "values": {"bulk_modulus_in_GPa": 47, "shear_modulus_in_GPa": 40, "Young's_modulus_in_GPa": 94}, "structure": {"cell": {"a": 12.467, "b": 8.996, "c": 9.082}, "sites": [["Al", "8d", 0.1197, 0.2503, 0.0353], ["W", "4c", 0, 0.5226, 0.25], ["W", "8d", 0.1448, 0.1013, 0.3781], ["O", "8d", 0.0198, 0.181, 0.4227], ["O", "8d", 0.0618, 0.3664, 0.8855], ["O", "8d", 0.0985, 0.4076, 0.1684], ["O", "8d", 0.1386, 0.0928, 0.9057], ["O", "8d", 0.1725, 0.1344, 0.19], ["O", "8d", 0.245, 0.1801, 0.491]], "relaxed_in": "LDA", "starting_structure": "a calculated one from the Materials Project"}, "notes_on_the_results": {"notes": ["Elastic constants in GPa (atoms relaxed under strains of about 1%, x along a and y in the plane of a and b): C₁₁ = 81.8, C₁₂ = 10.3, C₁₃ = 3.3, C₂₂ = 135, C₂₃ = 40.3, C₃₃ = 123, C₄₄ = 51.4, C₅₅ = 34.0, C₆₆ = 27.3.", "A polycrystal, by Hill's mean: bulk modulus 47.3 GPa, shear modulus 40.0 GPa, Young's modulus 93.7 GPa, Poisson's ratio 0.17."]}, "run_times": {"this_calculation": ["Our DFT code, LDA relaxation in a fixed cell for the elastic constants, 7 runs (68 atoms, 24 k-points): from 43 s (3 steps) to 2.3 min (8 steps) on 16 vCPUs, summing to 8.6 min."]}}